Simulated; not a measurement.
{"property": "core-level binding energies and their shifts (XPS)", "surface": "bare RuAl(110)", "species": "N2H4 (hydrazine), adsorbed whole. 2 of its N are each bonded to 1 Ru of the surface.", "structure_from": "r²SCAN+rVV10 in our DFT code relaxed it, after a search with a learned potential. It's the lowest structure found in which the adsorbate stays whole, and its reactions, which may lead lower, weren't searched for. In that functional it lies at -1.65 eV from the clean slab and the free adsorbate.", "series": ["Core levels after adsorption of N2H4 on bare silicides and aluminides, changing the compound"], "slab": "The slab was cut from the bulk crystal, with 4 atomic layers. The lowest 2 are held at the bulk's places. Here its cell has 32 Ru, 32 Al, 2 N and 4 H in all, on 1.00 nm², which makes 1.00 of the added species per nm².", "definition": "A binding energy is the energy that takes one electron out of that atom's core shell, with the other electrons relaxed and the nuclei held, as in the main line of an X-ray photoelectron spectrum (XPS). It counts from the Fermi level. For a shift from a gas, the clean face's work function is added. A shift is this line less the other, so that a positive one is a higher binding energy. Its initial-state part is the change in the depth of the shell's Kohn–Sham level without a hole, and its final-state part is the rest, which is negative where the hole is better screened. Satellites, multiplets and vibrations are left out.", "method": "Plane-wave PAW DFT in VASP 6.6.1, in r²SCAN, RPBE and PBEsol, all on that one structure, with a cutoff of 450 eV, real-space projectors, Gaussian smearing of 0.15 eV, a Γ-centred 3×3 mesh, and the Coulomb kernel cut off across the vacuum. The PAW files are Ru, Al_GW, N_GW and H. Each energy is the difference of two self-consistent total energies, with and without the hole (ΔSCF). The hole is spherical and has no spin, and the rest of the core is frozen. The runs have no spin. The electron goes to the Fermi level. Our own classical correction, for a charge and its mirror image with the calculated dipole, takes out the repulsion of the hole's periodic images. Charges are Bader's, from critic2, and count the hole's own. They're only a rough guide to a shift, since a hole makes its atom's basin swell, and the border between two atoms of one element moves easily. So a species' gain of Bader electrons overstates what the hole draws from the slab, most of all where its atom is bonded to the surface. A bond here is a distance within about 0.4 Å of the sum of two covalent radii.", "scale": "The calculation gives only differences, so each functional is made to match one measured line of each element, which no shift depends on: N 1s at 405.52 eV in NH3 gas (as given by Jana and Herbert, 2023); Ru 3d5/2 at 280 eV from the Fermi level in ruthenium (as given by the X-Ray Data Booklet); Al 2p3/2 at 72.7 eV from the Fermi level in aluminium (as given by Preobrajenski et al., 2021).", "known_errors": "Our lab check was on faces of metals, clean and with atoms or small molecules. r²SCAN missed 19 measured shifts of the substrate's own top atoms by 0.07 eV on average, or 20% of their mean size (RPBE by 0.06 eV and PBEsol by 0.06 eV), and by 0.1 at most, and had the right sign in 15 of the 15 of 0.2 eV or more. It missed 34 binding energies by 0.20 eV on average, or 0.05% (RPBE by 0.26 eV and PBEsol by 0.27 eV), and by 0.7 at most. In a change of those from one species or surface to another it missed by 0.29 eV, or 23% of the changes' mean size. That met our own marks. It had no case like this one, with such a species on this sort of substrate, so these values' errors may be larger. The scale of Ru and Al is set in a metallic crystal, and carries over to other materials less well. On such scales r²SCAN's binding energies of gases were off from measurements by -0.1 to +0.1 eV for Sn, -1.2 to -0.3 eV for Ti, -1.1 to -0.3 eV for Cr, +0.3 to +0.4 eV for Fe and +0.2 to +0.9 eV for Co (at most 0.3%), and no other element was tested. A distance between such a line and another element's has that error too, and shifts between like compounds should be surer. On the molecules by which we chose the PAW files, r²SCAN's shifts differed on average from those of all-electron PySCF, whose whole core relaxes, by 0.04 eV for N (1%; 8 molecules; 0.02 eV in the final-state part alone), 0.34 eV for Ru (5%; 3 molecules; 0.07 eV in the final-state part alone) and 0.15 eV for Al (6%; 6 molecules; 0.09 eV in the final-state part alone). In tests on Al, Cu or Ru, a line moved by 0.02 eV on average and 0.07 at most with the holes twice as far apart, at the same coverage (6 holes, in PBEsol); by 0.01 eV on average and 0.02 at most with a finer k-mesh (6 holes, in PBEsol); by 0.04 eV on average and 0.14 at most with a cutoff of 600 eV and exact projectors (6 holes, in r²SCAN). At the top of a tall species the holes' distance moved one by 0.11 eV. No thicker slab of a metal was tested. No shift of a surface species from a free molecule was checked against measurements, and such a one also has the error of the face's vacuum level. The lines are for this coverage, and include the field of the species in the other cells. In three PBEsol tests outside metals, a quarter of the coverage moved a line by 0.14 to 0.37 eV, or 14 to 27% of the species' change to the vacuum level. A line also depends on its structure: bonds 0.02 Å shorter moved one molecule's Hf 4f by 0.22 eV.", "substrate": {"about": "Its own lines are of a hole in a supercell of 128 atoms of the bulk crystal, at the slab's calculated lattice. The scales' crystals have lattices of their own, so even a pure metal's line can differ a little from the one that sets its scale.", "binding_energy_eV": {"Ru 3d5/2": {"r²SCAN": 278.67, "RPBE": 278.71, "PBEsol": 278.68}, "Al 2p3/2": {"r²SCAN": 71.62, "RPBE": 71.71, "PBEsol": 71.67}}, "clean_face's_work_function_eV": {"r²SCAN": 4.75, "RPBE": 4.58, "PBEsol": 4.8}, "work_function_with_the_species_in_r²SCAN_eV": 3.31}, "lines": [{"line": "N 1s", "atom": "N1", "which_is": "N in N2H4, bonded to 2 H and N, and to Ru of the surface", "atoms_like_it_with_itself": 2, "bond_lengths_ang": {"H": [1.02, 1.02], "N": [1.48], "surface Ru": [2.21]}, "height_over_the_clean_face's_outermost_heavy_atom_ang": 2.2, "binding_energy_eV": {"r²SCAN": 401.22, "RPBE": 401.13, "PBEsol": 401.19}, "shifts": [{"from": "free N2H4's N bonded to 2 H and N", "eV": {"r²SCAN": 0.01, "RPBE": -0.22, "PBEsol": -0.02}, "initial-state_part_in_r²SCAN_eV": 3.66, "final-state_part_in_r²SCAN_eV": -3.65}], "in_r²SCAN": {"bader_charge_without_and_with_the_hole_e": [-0.8, -1.02], "species'_gain_of_bader_electrons_with_the_hole": 0.69, "correction_for_the_hole's_images_already_included_eV": 0.0}}, {"line": "Ru 3d5/2", "atom": "Ru2", "which_is": "surface Ru bonded to 6 Al and 4 Ru, and to N of the species", "atoms_like_it_with_itself": 2, "bond_lengths_ang": {"Al": [2.58, 2.59, 2.6, 2.61, 2.62, 2.69], "Ru": [2.86, 3.05, 3.05, 3.05], "species N": [2.21]}, "height_over_the_clean_face's_outermost_heavy_atom_ang": 0.1, "binding_energy_eV": {"r²SCAN": 278.88, "RPBE": 278.9, "PBEsol": 278.89}, "shifts": [{"from": "the substrate's own line", "eV": {"r²SCAN": 0.21, "RPBE": 0.19, "PBEsol": 0.2}, "initial-state_part_in_r²SCAN_eV": 0.3, "final-state_part_in_r²SCAN_eV": -0.09}], "in_r²SCAN": {"bader_charge_without_and_with_the_hole_e": [-1.5, -1.38], "correction_for_the_hole's_images_already_included_eV": 0.0}}], "agreement_of_the_functionals": {"shifts_whose_sign_they_agree_on": 1, "shifts_whose_sign_they_disagree_on": 0, "other_shifts_within_0.1_eV_of_zero_in_one_or_more": 1, "their_mean_span": "0.13 eV, or 114% of the shifts' mean size"}, "clean_face's_top_atoms'_binding_energies_in_r²SCAN_eV": ["Ru bonded to 6 Al and 4 Ru, 0.0 Å deep: 278.53", "Ru bonded to 8 Al and 6 Ru, 2.1 Å deep: 278.81"], "structure": {"about": "In Å, with z along the outward normal. The atoms with lines are numbered, and the rest of the species and the slab's nearest atoms follow.", "cell_ang": [[11.907, 0.0, 0.0], [-5.954, 8.42, 0.0], [0.0, 0.0, 20.0]], "atoms": ["N1 0.00 0.00 0.00", "Ru2 0.69 -0.08 -2.09", "N -1.47 -0.16 0.00", "H -1.89 0.52 0.64", "H -1.68 -1.09 0.35", "H 0.42 -0.68 0.64", "H 0.21 0.93 0.35", "Ru -2.17 -0.07 -2.09", "Al 2.22 -2.16 -2.20", "Al 2.23 2.00 -2.21", "Al -0.74 -0.08 -4.27", "Al -0.73 -2.25 -2.29", "Al -0.74 2.10 -2.29", "Al 2.24 -0.08 -4.29", "Ru 0.76 -2.17 -4.31", "Ru 0.76 2.02 -4.31", "Ru 3.74 -0.08 -2.21", "Al -3.70 -2.16 -2.21"]}, "run_times": ["the ground state of a slab in VASP, in PBEsol and then RPBE and then r²SCAN (70 atoms): 721 s on 16 vCPUs (AMD EPYC).", "a core hole of a slab in VASP, in PBEsol and then RPBE and then r²SCAN, 2 runs (70 atoms): 642 to 921 s each on 16 vCPUs (AMD EPYC)."]}